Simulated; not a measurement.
{"subject": "A step of wet etching: the Y–O bond of YCl₂(H₂O)–OY(OH)₂(H₂O), attacked in water by water, with 3 further water molecules", "context": "The cluster is a free molecule that stands for one site of Y₂O₃, with no lattice to hold it. A metal starts with at most four neighbours here, fewer than it has in many solids, and so may react far more easily than its film. Its levels include its uptake of water, which is taken to be fast, so they aren't like for like with a nonmetal's. It can take up only the case's own few waters, which it shares with any second metal, so it may still have too few. The etchant is met in rinses and every aqueous bath. Clusters and etchants are crossed systematically, so this needn't be a workable etch, and one step's rate isn't a film's etch rate.", "cluster_smiles": "[OH][Y]([OH])(<-[OH2])[O:2][Y:1](<-[OH2])([Cl])[Cl]", "etchant_smiles": "[OH2:3]", "numbered_atoms": "1 is the centre, 2 leaves it, and 3 or an atom like it attacks. Protons on N, O, S and halogens are free to move, so the names are of the starting forms.", "total_charge": 0, "method": {"search": "A learned potential (OrbMol-v2), with a correction for the solvent that we fitted to DFT, searched at random for the complexes, intermediates and saddles, with protons passing directly or by way of the other molecules. It kept only paths on which the named etchant breaks the named bond, though a water may bind the centre too, and which leave the cluster's other bonds whole. So an attack by another of the molecules, on another bond or on a capping group may be faster. It also left out structures with a further bridge to a metal, which can be much lower. Most of that search ran on a quicker network that we taught to copy the potential, which then refined the lowest. A second search tried more of the waters on each metal, and other ways of sharing them and their protons, at the minima and saddles of the likelier paths, and a third did so again at those that then seemed to decide the barrier. DFT converged those that seemed clearly lower, and ωB97M-V chose among them. B3LYP-D4 binds each of a metal's ligands about 10 kJ/mol more weakly than ωB97M-V. That, and its liking for H₃O⁺, were then allowed for in choosing those forms, the paths and the side wells. All structures are closed shells, so no path by way of radicals, or of the solid's own electrons and holes, was searched.", "structures_and_vibrations": "B3LYP-D4 in PySCF, in a C-PCM continuum of water with SMD's radii (but at least 2 Å for metals), then converged the lowest candidates, followed each saddle downhill to both its ends by relaxations in short steps, and gave the vibrations, by differences of its forces. Its basis is def2-SVP on H to F, and def2-TZVP on heavier atoms without the main groups' f functions, with diffuse functions on N, chalcogens and halogens. Every structure, vibration and energy here is from DFT or beyond. ", "energies": "Final energies are single points by PySCF, in the def2-TZVPD basis with density fitting, in SMD's continuum of water at 25 °C, with SMD18's radii for Br and I and at least 2 Å for each metal. Elements past Kr have def2's scalar-relativistic core potentials, and there is no other relativity, no spin–orbit coupling and no counterpoise correction. The second continuum is C-PCM, with 1.2 times the van der Waals radii (1.32 Å for H, and at least 2.4 Å for metals) and no surface tensions. The values in a vacuum are on the same structures. There most ions with two or more negative charges don't bind their last electrons, which only the basis holds in. CCSD(T) is a composite estimate of its basis limit in a vacuum, with ωB97M-V's solvation energy added: Hartree–Fock in quadruple zeta, MP2's correlation extrapolated from triple and quadruple zeta (both by PySCF), and Psi4's DLPNO-CCSD(T) less its local MP2 in triple zeta, with its normal cut-offs, but for a tight one on pairs and looser ones on triples. The bases are jun-cc-pV(n+d)Z for H, B to F and Al to Cl, cc-pwCVnZ for the d block, and aug-cc-pwCVnZ less its highest diffuse shell for the heavier p block, with core potentials from Cu on. The d block's outer cores and the heavier p block's d shells are correlated, and other cores are frozen. On 14 small reactions of ours, the local approximation was 0.014 eV (0.6% of their mean size) from canonical CCSD(T) on average, and at most 0.04 eV (3%), and bound every complex a little too weakly.", "charges_and_bond_orders": "Charges, Wiberg's bond orders (both in intrinsic atomic orbitals) and frontier levels are ωB97M-V's in SMD. Atoms are numbered by their lines in that point's own structure, and angles are in degrees.", "free_energies": "A free energy adds to each method's energy the zero-point and thermal terms of a rigid rotor and harmonic oscillator, with Grimme's free-rotor entropy for soft modes, at 1 mol/L. Each state is the lowest arrangement that was found for it, with no symmetry number or entropy of conformers, so values are for one bond. Changes of conformer and of hydrogen bonds, the moves of protons away from an intermediate's centre or within the reactants' and products' complexes, and a metal's uptake of water are all taken to be fast.", "barriers_and_rates": "The barrier is the largest rise in free energy along the path, from the separate reactants, their complex, or any intermediate that is reached before that rise's top. B3LYP-D4, with estimated thermal terms, judges which minima off the path are so reached. But where such a minimum seemed deep enough to raise the barrier, and its way in lay within about 30 kJ/mol of that top, ωB97M-V at 25 °C settles it for all methods. Every method's barrier is along the path that is lowest by ωB97M-V, which needn't be its own lowest. Rates are Eyring's, with no tunnelling or recrossing. The continuum is that of pure water at 25 °C at every temperature, which is a rough stand-in for a hot or concentrated bath, and its own entropy is counted in the energy. Bringing molecules together costs a gas's entropy here, so a barrier from the separate reactants probably grows too fast with temperature, by roughly 15 kJ/mol in 100 K, and these rates give no reliable activation energy."}, "known_errors": "These calculations missed their check against measurements, in every method. On 31 measured rates of molecules in water, ωB97M-V's barriers are 13 kJ/mol (17%) off on average, which is over a hundredfold in rate. It orders 49 of 53 clearly different pairs of molecules' rates rightly, but its differences are about as far off as the measured ones are large. Against 19 etch rates of Si, Ge and their compounds, each taken as one site's barrier, it's 27 kJ/mol (30%) off, and orders only 16 of 21 clear pairs rightly, so it doesn't predict selectivities. Its 22 activation energies are 30 kJ/mol (51%) too low on average. No molecule tested an oxidation, fluoride's attack on Si, or any bond of Si or Ge but Si–O, and nothing tested HfO₂, ZrO₂, a low-k film or any III–V compound but AlN. For metals, ωB97M-V's barriers are 15 kJ/mol (29%) too low on average for eight exchanges on dissolved Al and Ga. Against nine etch rates of metals' oxides they are 44 (54%) too low, and order only 8 of 14 clear pairs rightly. In our own tests, three new searches in place of the one, with an earlier and less thorough way of following them up, moved 102 barriers by 4 kJ/mol (6%) on average, 13 of them by over 10, and by at most 26. Converging and vibrating the structures again in a triple-zeta basis on every atom moved 21 smaller cases' barriers by 1.2 kJ/mol (1.4%) on average, and by at most 4. The forces leave out the grid's response. Adding it, on a finer grid, moved 34 structures' free energies by 0.3 kJ/mol on average (0.4% of a typical barrier), and by at most 3.", "separate_reactants": {"about": "The zero of every level is the cluster alone at 1 mol/L, and the etchant together with its waters at 13.8 mol/L, which is pure water's 55.3 shared among such clusters, each in the continuum. The cluster's form has OH(Y) and OH(Y)(Y) in place of the named form's O(Y)(Y) and OH₂(Y), since none was found that is clearly lower by ωB97M-V. Its metal has taken up no more water there, so the other levels include any that it then binds.", "cluster": {"centre": "Y6", "centre's_charge": 1.39, "centre's_neighbours": [{"atoms": "Y6–O5", "group": "OH(Y), which leaves", "length_ang": 2.193, "bond_order": 0.54, "charge": -0.82, "hydrogen_bonds_accepted": 0}, {"atoms": "Y6–O7", "group": "OH", "length_ang": 2.129, "bond_order": 0.68, "charge": -0.86, "hydrogen_bonds_accepted": 1, "angle_from_the_leaving_atom": 101}, {"atoms": "Y6–Cl8", "group": "Cl", "length_ang": 2.582, "bond_order": 0.76, "charge": -0.55, "hydrogen_bonds_accepted": 0, "angle_from_the_leaving_atom": 110}, {"atoms": "Y6–Cl9", "group": "Cl", "length_ang": 2.589, "bond_order": 0.76, "charge": -0.55, "hydrogen_bonds_accepted": 0, "angle_from_the_leaving_atom": 115}], "highest_filled_eV": -10.327, "lowest_empty_eV": 0.377}, "etchant_with_its_waters": {"molecules": "4 H₂O", "highest_filled_eV": -11.552}}, "mechanism": "hydrolysis, in which the metal's uptake of water isn't counted as a step of its own", "lowest_path_found": [{"point": "the reactants' complex", "molecules": "Y₂H₁₄O₉Cl₂", "free_energy_at_25_C_kJ_per_mol": {"ωB97M-V": -111.5, "PBE0-D3(BJ)": -83.8, "r²SCAN-D4": -105.1, "LC-ωPBE-D3(BJ)": -101.4, "ωB97M-V in C-PCM": -174.5}, "energy_without_thermal_terms_by_ωB97M-V_kJ_per_mol": -164.0, "centre": "Y6", "centre's_charge": 1.2, "centre's_neighbours": [{"atoms": "Y6–O5", "group": "OH(Y), which leaves", "length_ang": 2.254, "bond_order": 0.46, "charge": -0.83, "hydrogen_bonds_accepted": 0}, {"atoms": "Y6–O1", "group": "OH₂", "length_ang": 2.441, "bond_order": 0.29, "charge": -0.7, "hydrogen_bonds_accepted": 0, "angle_from_the_leaving_atom": 90}, {"atoms": "Y6–O7", "group": "OH₂", "length_ang": 2.361, "bond_order": 0.34, "charge": -0.74, "hydrogen_bonds_accepted": 0, "angle_from_the_leaving_atom": 80}, {"atoms": "Y6–Cl8", "group": "Cl", "length_ang": 2.67, "bond_order": 0.65, "charge": -0.6, "hydrogen_bonds_accepted": 0, "angle_from_the_leaving_atom": 167}, {"atoms": "Y6–Cl9", "group": "Cl", "length_ang": 2.647, "bond_order": 0.68, "charge": -0.59, "hydrogen_bonds_accepted": 0, "angle_from_the_leaving_atom": 93}, {"atoms": "Y6–O11", "group": "OH", "length_ang": 2.216, "bond_order": 0.54, "charge": -0.86, "hydrogen_bonds_accepted": 2, "angle_from_the_leaving_atom": 89}], "imaginary_modes_counted_as_real_per_cm": ["42i"]}, {"point": "saddle 1", "what": "Between the two ends of its descents, Y6–O5 breaks.", "unstable_mode_per_cm": "132i", "that_mode_mostly_changes": ["O5–Y6"], "free_energy_at_25_C_kJ_per_mol": {"ωB97M-V": -53.2, "PBE0-D3(BJ)": -36.6, "r²SCAN-D4": -55.9, "LC-ωPBE-D3(BJ)": -48.1, "ωB97M-V in C-PCM": -101.1}, "energy_without_thermal_terms_by_ωB97M-V_kJ_per_mol": -108.9, "centre": "Y6", "centre's_charge": 1.2, "centre's_neighbours": [{"atoms": "Y6–O5", "group": "OH(Y), which leaves", "length_ang": 3.137, "bond_order": 0.09, "charge": -0.86, "hydrogen_bonds_accepted": 1}, {"atoms": "Y6–O7", "group": "OH₂", "length_ang": 2.337, "bond_order": 0.35, "charge": -0.74, "hydrogen_bonds_accepted": 0, "angle_from_the_leaving_atom": 91}, {"atoms": "Y6–Cl8", "group": "Cl", "length_ang": 2.65, "bond_order": 0.67, "charge": -0.59, "hydrogen_bonds_accepted": 0, "angle_from_the_leaving_atom": 82}, {"atoms": "Y6–Cl9", "group": "Cl", "length_ang": 2.654, "bond_order": 0.68, "charge": -0.58, "hydrogen_bonds_accepted": 0, "angle_from_the_leaving_atom": 159}, {"atoms": "Y6–O10", "group": "OH₂", "length_ang": 2.418, "bond_order": 0.28, "charge": -0.74, "hydrogen_bonds_accepted": 1, "angle_from_the_leaving_atom": 51}, {"atoms": "Y6–O11", "group": "OH", "length_ang": 2.191, "bond_order": 0.6, "charge": -0.86, "hydrogen_bonds_accepted": 1, "angle_from_the_leaving_atom": 73}, {"atoms": "Y6–O12", "group": "OH₂", "length_ang": 2.433, "bond_order": 0.29, "charge": -0.7, "hydrogen_bonds_accepted": 0, "angle_from_the_leaving_atom": 124}]}, {"point": "the products' complex", "molecules": "YH₇O₄Cl₂ + YH₇O₅", "free_energy_at_25_C_kJ_per_mol": {"ωB97M-V": -71.8, "PBE0-D3(BJ)": -59.2, "r²SCAN-D4": -74.4, "LC-ωPBE-D3(BJ)": -69.4, "ωB97M-V in C-PCM": -113.7}, "energy_without_thermal_terms_by_ωB97M-V_kJ_per_mol": -126.5, "centre": "Y6", "centre's_charge": 1.23, "centre's_neighbours": [{"atoms": "Y6–O5", "group": "OH₂(Y), which leaves", "length_ang": 3.919, "bond_order": 0, "charge": -0.74, "hydrogen_bonds_accepted": 0}, {"atoms": "Y6–O7", "group": "OH₂", "length_ang": 2.33, "bond_order": 0.36, "charge": -0.74, "hydrogen_bonds_accepted": 0}, {"atoms": "Y6–Cl8", "group": "Cl", "length_ang": 2.65, "bond_order": 0.67, "charge": -0.59, "hydrogen_bonds_accepted": 0}, {"atoms": "Y6–Cl9", "group": "Cl", "length_ang": 2.64, "bond_order": 0.69, "charge": -0.58, "hydrogen_bonds_accepted": 0}, {"atoms": "Y6–O10", "group": "OH", "length_ang": 2.203, "bond_order": 0.55, "charge": -0.84, "hydrogen_bonds_accepted": 2}, {"atoms": "Y6–O11", "group": "OH₂", "length_ang": 2.327, "bond_order": 0.36, "charge": -0.74, "hydrogen_bonds_accepted": 0}, {"atoms": "Y6–O12", "group": "OH₂", "length_ang": 2.439, "bond_order": 0.29, "charge": -0.7, "hydrogen_bonds_accepted": 0}], "imaginary_modes_counted_as_real_per_cm": ["45i"]}], "barrier": {"at_25_C_kJ_per_mol": {"ωB97M-V": 58.3, "PBE0-D3(BJ)": 47.2, "r²SCAN-D4": 49.2, "LC-ωPBE-D3(BJ)": 53.3, "ωB97M-V in C-PCM": 73.4}, "range_over_the_methods_kJ_per_mol": 26.2, "that_range_as_percent_of_ωB97M-V's_barrier": 45, "by_ωB97M-V_it_runs": "from the reactants' complex to saddle 1", "its_parts_by_ωB97M-V_kJ_per_mol": {"energy_in_a_vacuum": 88.0, "the_continuum": -32.9, "zero_point_energy": -3.0, "thermal_enthalpy": -4.7, "minus_T_times_entropy": 10.9}, "the_same_rise_by_the_structures'_B3LYP-D4_kJ_per_mol": 51.1}, "rates": [{"celsius": 25, "barrier_by_ωB97M-V_kJ_per_mol": 58.3, "log10_of_the_rate_per_second_in_pure_water": {"ωB97M-V": 2.6, "PBE0-D3(BJ)": 4.5, "r²SCAN-D4": 4.2, "LC-ωPBE-D3(BJ)": 3.5, "ωB97M-V in C-PCM": -0.1}}, {"celsius": 80, "barrier_by_ωB97M-V_kJ_per_mol": 60.0, "log10_of_the_rate_per_second_in_pure_water": {"ωB97M-V": 4.0, "PBE0-D3(BJ)": 5.6, "r²SCAN-D4": 5.3, "LC-ωPBE-D3(BJ)": 4.7, "ωB97M-V in C-PCM": 1.8}}, {"celsius": 160, "barrier_by_ωB97M-V_kJ_per_mol": 62.7, "log10_of_the_rate_per_second_in_pure_water": {"ωB97M-V": 5.4, "PBE0-D3(BJ)": 6.7, "r²SCAN-D4": 6.5, "LC-ωPBE-D3(BJ)": 6.0, "ωB97M-V in C-PCM": 3.6}}], "net_reaction": {"about": "That bond's reaction with the neutral reagent, between separate molecules in the continuum with no explicit water, each at 1 mol/L but for water, which is pure. The form of [OH][Y]([OH])(<-[OH2])[O][Y](<-[OH2])([Cl])[Cl] that is used has OH(Y) and OH(Y)(Y) in place of the named form's O(Y)(Y) and OH₂(Y), since none was found that is clearly lower by ωB97M-V. Against eight measured equilibria, ωB97M-V's net reactions are 28 kJ/mol (109%) too favourable for the four in which HF replaces a borate's OH, and 6 (47%) off on average for the rest.", "smiles": "O + [OH][Y]([OH])(<-[OH2])[O][Y](<-[OH2])([Cl])[Cl] >> [OH][Y](<-[OH2])([Cl])[Cl] + [OH][Y]([OH])([OH])<-[OH2]", "free_energy_at_25_C_kJ_per_mol": {"ωB97M-V": 39.2, "PBE0-D3(BJ)": 45.9, "r²SCAN-D4": 42.7, "LC-ωPBE-D3(BJ)": 43.3, "CCSD(T)": 40.5, "ωB97M-V in C-PCM": 45.8}, "energy_without_thermal_terms_by_ωB97M-V_kJ_per_mol": 74.4}, "starts_in_the_search": 10501, "series": ["MCl₂(H₂O)–OM(OH)₂(H₂O), in which what changes is the element M", "YCl₂(H₂O)–OY(OH)₂(H₂O) with each etchant"], "structures_ang": {"the separate cluster": ["O -1.137 -1.425 -0.744", "Y -0.395 0.688 -1.357", "O -1.935 2.121 -1.059", "O 0.537 0.737 -3.258", "O 1.119 0.921 0.282", "Y 1.143 -0.282 2.115", "O -0.315 -1.766 1.666", "Cl 0.419 1.149 4.139", "Cl 3.425 -1.382 2.652", "H -0.900 -2.186 -1.298", "H -2.452 2.626 -1.700", "H 1.802 1.600 0.169", "H 0.339 1.222 -4.070", "H -0.853 -1.652 0.215", "H -0.796 -2.371 2.247"], "the reactants' complex": ["O -2.331 2.747 1.669", "Y 1.639 -0.381 -0.084", "O 0.104 -1.201 -1.827", "O 1.398 1.433 -1.340", "O 0.109 0.535 1.328", "Y -2.060 0.516 0.715", "O -1.131 1.780 -1.051", "Cl -4.419 0.799 -0.502", "Cl -2.898 -0.186 3.126", "O 0.583 -2.417 0.752", "O -1.794 -1.551 -0.039", "O 3.056 -1.738 -1.502", "O 3.346 -0.135 1.150", "H -2.264 2.873 2.629", "H -0.744 -1.364 -1.312", "H -0.114 1.697 -1.208", "H 1.895 2.234 -1.119", "H 0.263 0.333 2.262", "H -0.108 -0.519 -2.482", "H 0.669 -2.540 1.709", "H -0.393 -2.239 0.581", "H -2.531 -2.149 -0.223", "H -1.810 3.464 1.273", "H 4.017 -1.605 -1.519", "H 2.796 -1.932 -2.417", "H 4.277 -0.263 1.357", "H -1.553 1.808 -1.922"], "saddle 1": ["O -1.721 -1.903 -0.780", "Y -0.680 -1.677 1.390", "O -1.065 -3.513 2.404", "O 0.641 -0.489 2.929", "O 1.117 -1.638 0.094", "Y 1.090 1.373 -0.786", "O -1.203 1.520 -0.362", "Cl 3.569 0.778 -1.512", "Cl 1.482 3.995 -0.684", "O 0.426 -0.593 -2.029", "O 1.426 1.351 1.379", "O 0.432 2.144 -2.998", "O -2.067 0.042 1.513", "H -2.629 -1.571 -0.859", "H -1.738 -3.791 3.039", "H 1.021 0.295 2.361", "H 1.401 -0.954 3.308", "H 2.040 -1.762 0.351", "H -1.595 0.953 0.416", "H 0.849 -0.810 -2.873", "H 0.818 -1.210 -1.292", "H 1.562 2.194 1.834", "H -1.193 -1.413 -1.449", "H -0.226 1.638 -3.502", "H 0.209 3.080 -3.124", "H -2.152 0.533 2.342", "H -1.813 1.429 -1.109"], "the products' complex": ["O -1.425 -2.052 -1.070", "Y -0.827 -1.903 1.256", "O -1.474 -3.553 2.441", "O 0.518 -0.631 2.471", "O 1.236 -2.313 0.094", "Y 0.786 1.293 -1.373", "O -1.361 1.357 -0.469", "Cl 3.347 1.525 -2.012", "Cl -0.186 2.264 -3.627", "O 0.688 -0.818 -1.993", "O 1.470 1.045 0.838", "O 0.852 3.645 -0.731", "O -2.355 -0.308 1.170", "H -2.264 -1.624 -1.298", "H -2.199 -3.655 3.070", "H 1.083 0.371 1.540", "H 0.166 -0.185 3.254", "H 2.031 -2.039 0.576", "H -1.791 0.698 0.211", "H 1.039 -1.127 -2.840", "H 1.204 -1.754 -0.745", "H 2.400 1.187 1.065", "H -0.704 -1.560 -1.579", "H 1.354 3.862 0.071", "H 1.080 4.335 -1.375", "H -2.584 0.146 1.994", "H -2.084 1.795 -0.940"]}, "run_times": ["search by a learned potential (OrbMol-v2) plus a model of solvation (27 atoms): 700 s on 32 vCPUs (Intel Xeon).", "convergence of saddles, with the descents to their ends, by B3LYP-D4 in C-PCM water, in PySCF, 2 runs (27 atoms): 876 to 1,796 s each on 16 vCPUs (Intel Xeon).", "relaxation of the lowest candidates by B3LYP-D4 in C-PCM water, in PySCF, 3 runs (27 atoms): 407 to 958 s each on 16 vCPUs (Intel Xeon).", "search by a learned potential (OrbMol-v2) plus a model of solvation, 7 runs (12 to 27 atoms): 72 to 1,018 s each on 16 vCPUs (AMD EPYC, Intel Xeon).", "vibrations by B3LYP-D4 in C-PCM water, in PySCF, 3 runs (27 atoms): 1,057 to 1,418 s each on 32 vCPUs (AMD EPYC).", "def2-TZVPD single points in PySCF, in four functionals in SMD water, and in ωB97M-V also in C-PCM and a vacuum, 5 runs (27 atoms): 805 to 995 s each on 8 vCPUs (AMD EPYC, Intel Xeon).", "relaxation of the lowest candidates by B3LYP-D4 in C-PCM water, in PySCF, 2 runs (15 atoms): 602 to 642 s each on 8 vCPUs (AMD EPYC).", "vibrations by B3LYP-D4 in C-PCM water, in PySCF, 2 runs (15 atoms): 355 to 391 s each on 16 vCPUs (AMD EPYC, Intel Xeon).", "def2-TZVPD single points in PySCF, in four functionals in SMD water, and in ωB97M-V also in C-PCM and a vacuum, 6 runs (3 to 15 atoms): 18 to 503 s each on 4 vCPUs (AMD EPYC, Intel Xeon).", "relaxation of the lowest candidates by B3LYP-D4 in C-PCM water, in PySCF, 4 runs (3 to 12 atoms): 17 to 240 s each on 4 vCPUs (AMD EPYC, Intel Xeon).", "vibrations by B3LYP-D4 in C-PCM water, in PySCF, 4 runs (3 to 12 atoms): 7 to 235 s each on 4 vCPUs (AMD EPYC, Intel Xeon).", "search by a learned potential (OrbMol-v2) plus a model of solvation, 3 runs (3 to 10 atoms): 10 to 288 s each on 4 vCPUs (AMD EPYC)."]}